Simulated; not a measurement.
{"material": "amorphous Al₄₂Si₂₇B₁₈P₁₃ oxide", "family": "silicate glasses and oxynitrides", "design": {"base": "Al", "second": "P", "second_percent": 13, "third": "Si", "third_percent": 27, "fourth": "B", "fourth_percent": 18, "nitrogen": 0}, "nominal_atomic_percent": {"Al": 15.19, "B": 6.51, "O": 63.83, "P": 4.7, "Si": 9.76}, "method": "The learned potential PET-MAD-S 1.6 cooled 6 melts of about 99 atoms (starting temperature 3900 to 4400 K) at 110 to 120 K/ps, with its pressure corrected to DFT's, to 45% of their starting temperature, and then to 300 K in a few ps. r²SCAN+rVV10 then relaxed each glass's atoms and volume at 0 K. Springs kept the hot anions from pairing. So fast a quench leaves more disorder than a real glass has, and the composition may really crystallise or unmix. VASP then calculated the cells in r²SCAN+rVV10 at one k-point, without spin. A cell counts as relaxed if no force is over 0.15 eV/Å. A learned potential proposes how the ions follow a strain or a field, and directions in which it slides are pinned. That can leave one cell's modulus a fifth too high. The moduli are Voigt's averages, an upper bound. Neighbours are counted within 1.32 times the cation's usual distance to its three nearest anions, and their means are over the cations. The mean bond length averages each kind of bond's median. The formation energy is from the elements' crystals and molecules, whose runs had their own cutoff and k-meshes, with no correction. The electrons' responses are plain r²SCAN's. The spectrum is of independent electrons on a finer mesh, with the empty bands raised by HSE06's shift. Tauc's line is fitted where α is 30,000 to 200,000 per cm, and no gap is given where it ends well below the cells' lowest transitions. The index is at 633 nm, from ε∞ in a finite field, with that spectrum's dispersion.", "check_against_measurements": {"summary": "Against measurements on dense films and bulk glasses of oxides and oxynitrides, this method's mean error, and its root-mean-square error in a change, were: density 1% low and 5% (45 cases); Young's modulus 18% low and 21% (29 cases); index 1% high and 3% (34 cases); dielectric constant κ 3% low and 37% (76 cases); Tauc gap 13% low and 23% (31 cases, and 1 with no value). Over amorphous materials of all sorts, they were 1% high and 2% for 50 bond lengths, and 1% high and 13% for 53 coordination numbers. No formation energy or thermal conductivity was compared.", "properties": {"density": {"bar": "met", "least_change_taken_as_resolved": "12%"}, "Young's modulus": {"bar": "missed, with an error in a change of 21% (23% among films), against a bar of 11% and 64% for predicting no change", "least_change_taken_as_resolved": "26%"}, "refractive index": {"bar": "missed, with an error in a change of 4.1% among films, against a bar of 3.5% and 19% for predicting no change", "least_change_taken_as_resolved": "7%"}, "dielectric constant κ": {"bar": "missed, with an error in a change of 37% (45% among films), against a bar of 15% and 90% for predicting no change", "least_change_taken_as_resolved": "57%"}, "Tauc gap": {"bar": "missed, with an error in a change of 23%, against a bar of 9% and 39% for predicting no change", "least_change_taken_as_resolved": "26%"}, "mean bond length": {"bar": "missed, with an error in a change of 2.7% among films, against a bar of 2% and 22% for predicting no change", "least_change_taken_as_resolved": "4%"}, "mean coordination number": {"bar": "missed, with an error in a change of 13% (15% among films), against a bar of 10% and 69% for predicting no change", "least_change_taken_as_resolved": "17%"}}}, "density_g_per_cm3": {"mean": 2.431, "standard_error": 0.025, "cells": 6}, "youngs_modulus_gpa": {"mean": 71.774, "standard_error": 2.79, "cells": 6}, "refractive_index": {"mean": 1.518, "standard_error": 0.001, "cells": 4}, "static_dielectric_constant": {"mean": 4.949, "standard_error": 0.128, "cells": 4}, "tauc_gap_ev": {"mean": 6.824, "standard_error": 0.106, "cells": 4}, "mean_coordination": {"mean": 3.958, "standard_error": 0.033, "cells": 6}, "mean_bond_length_angstrom": {"mean": 1.644, "standard_error": 0.004, "cells": 6}, "formation_energy_ev_per_atom": {"mean": -2.885, "standard_error": 0.004, "cells": 6}, "reuss_lower_bound_on_youngs_modulus_gpa": 63.46, "neighbours": {"Al": {"O": {"number": 4.3, "median_distance_angstrom": 1.775}}, "B": {"O": {"number": 3.053, "median_distance_angstrom": 1.372}}, "O": {"Al": {"number": 1.024, "median_distance_angstrom": 1.775}, "B": {"number": 0.307, "median_distance_angstrom": 1.372}, "P": {"number": 0.296, "median_distance_angstrom": 1.523}, "Si": {"number": 0.614, "median_distance_angstrom": 1.62}}, "P": {"O": {"number": 4.0, "median_distance_angstrom": 1.523}}, "Si": {"O": {"number": 4.0, "median_distance_angstrom": 1.62}}}, "spectrum": {"note": "Near and below the gap it includes the defect states that so fast a quench leaves.", "photon_energy_ev": [5.8, 6.3, 6.8, 7.3, 7.8, 8.3, 8.8, 9.3, 9.8], "epsilon_2": [0.001, 0.004, 0.023, 0.07, 0.152, 0.301, 0.476, 0.76, 1.085]}, "notes_on_the_results": {"remarks": ["HSE06's highest filled and lowest empty levels at Γ, which may be a defect's, lie 5.81, 5.93, 5.90, 6.30 eV apart in the cells. It puts the six levels on each side of the gap 1.14 eV further apart, on average, than r²SCAN does.", "Tauc's line is fitted to the cells' mean r²SCAN spectrum of independent electrons, raised by that much, where α is 30,000 to 200,000 cm⁻¹. α first reaches 10,000 cm⁻¹ at 7.10 eV and 100,000 cm⁻¹ at 8.65 eV.", "The cells' own indices are 1.519, 1.518, 1.521, 1.515, and those cells' mean density is 2.410 g/cm³."]}, "run_times": ["melt and quench on the learned potential PET-MAD-S 1.6 (with VASP's single points, to correct its pressure), 6 runs (97 to 100 atoms): 5,549 to 6,974 s each on 4 vCPUs (AMD EPYC).", "r²SCAN+rVV10 relaxation in VASP, 6 runs (97 to 100 atoms): 291 to 485 s each on 16 vCPUs (AMD EPYC, Intel Xeon).", "r²SCAN response to a field in VASP, 4 runs (97 to 100 atoms): 605 to 1,773 s each on 16 vCPUs (AMD EPYC, Intel Xeon).", "r²SCAN response to a field in VASP (again, by damped steps, as the Born charges had missed their sum rule), 2 runs (99 to 100 atoms): 1,755 to 1,814 s each on 16 vCPUs (AMD EPYC).", "r²SCAN+rVV10 force constants in VASP, 4 runs (97 to 100 atoms): 404 to 825 s each on 16 vCPUs (AMD EPYC).", "r²SCAN+rVV10 elastic constants in VASP, 6 runs (97 to 100 atoms): 605 to 987 s each on 16 vCPUs (AMD EPYC, Intel Xeon).", "HSE06 levels in VASP, 4 runs (97 to 100 atoms): 120 to 152 s each on 16 vCPUs (AMD EPYC, Intel Xeon).", "r²SCAN optical spectrum in VASP, 4 runs (97 to 100 atoms): 331 to 544 s each on 16 vCPUs (AMD EPYC, Intel Xeon)."]}